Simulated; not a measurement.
{"formula": "Ba3Fe3NbSi2O14", "space_group": "P321", "property": "vacancy", "of": {"defect": "Nb vacancy", "charge": 0}, "method": {"name": "r²SCAN+U (U = 2.5 eV on Fe) supercell, relaxed in a fixed cell", "program": "dft", "known_error": ""}, "notes": ["It is in a ferrimagnetic supercell of 69 atoms that repeats every 10.1 Å.", "In the compound the chemical potential of Nb is at most its element's, and wherever it is lower, the vacancy costs less by as much.", "Only the neutral defect was calculated, though in a crystal with a gap a charged one may cost less.", "The remaining notes are on the crystal's structure and ground state.", "In our tests on oxides, the gap in r²SCAN with a U missed measured ones by 0.5 eV on average, and was about as often too wide as too narrow.", "r²SCAN+U can choose the wrong magnetic order, or give one to a crystal that really has none."], "caution": "The crystal's structure or ground state is in some doubt; see the notes after the results.", "structure": {"cell": {"a": 8.577, "c": 5.249}, "sites": [["Ba", "3e", 0.4317, 0, 0], ["Fe", "3f", 0.7478, 0, 0.5], ["Nb", "1a", 0, 0, 0], ["Si", "2d", "1/3", "2/3", 0.5234], ["O", "2d", "1/3", "2/3", 0.2191], ["O", "6g", 0.1006, 0.2158, 0.224], ["O", "6g", 0.1769, 0.7016, 0.6476]], "relaxed_in": "r²SCAN+U (U = 2.5 eV on Fe)", "starting_structure": "a calculated one from the Materials Project"}, "values": {"formation_energy_with_its_atom_put_in_its_element_eV": 14.45, "element_as": "bcc Nb (space group Im-3m)", "change_of_net_moment_muB": -1.0}, "ground_state": {"method": "r²SCAN+U", "program": "dft", "energy_above_hull_meV_per_atom": 3, "magnetic_order": "ferrimagnetic", "kind_of_order_is_decided_in_this_method": false}, "notes_on_the_results": {"notes": ["Relaxing moves the nearest atoms: 6 O by between 0.33 Å inwards and 0.54 Å outwards. That counts only the distance from the site, and the whole move is up to 1.06 Å. The distances that shorten by 0.4 Å or more, to under 3.6 Å, are 2 Fe–O from 3.01 to 1.94 Å, 1 O–O from 2.78 to 1.33 Å, 1 Fe–O from 3.01 to 2.13 Å, 1 O–O from 2.78 to 1.47 Å, 1 Ba–O from 4.26 to 3.33 Å, 1 Ba–O from 3.81 to 3.36 Å and 14 more, which may include new bonds.", "The crystal's gap in r²SCAN+U is 2.92 eV, and the vacancy leaves 2.0 electrons in it, about 0.5 eV above the valence band, and 1.0 empty states in it, about 1.0 eV above the valence band. Further empty levels lie down to about 0.3 eV under the conduction band.", "If Nb's charge in the crystal is +5, as was assumed, its vacancy leaves five holes. A U can hold them on single atoms, so relaxations were started with them on chosen atoms, and with none chosen. In the lowest, no single atom with a U takes up much of them. Of the three starts, two ended in that state. The start with none chosen ended with them partly on 1 Fe at 3.4 Å, 0.29 eV higher. No start put a lone hole on a single anion. Other placements may be lower.", "A learned potential (PET-OMat) gave DFT its first guess. It also pushed the atoms around this vacancy to look for other minima, and the lowest that it reached in that way led DFT to a higher form. Four further starting structures for DFT had a new bond or two between the vacancy's anions, or one anion moved into the empty site. One of the first kind gave the lowest form. Also relaxed: the same site from a pushed guess, at the same energy (its largest move is O's 1.74 Å, its shortest new contact is O–O at 1.23 Å and its highest filled level lies about 0.4 eV above the valence band); the same site from a starting structure with bonded anions, 0.14 eV higher (its largest move is O's 1.07 Å, its shortest new contact is O–O at 1.22 Å and its highest filled level lies about 0.4 eV above the valence band); the same site from a starting structure with bonded anions, 0.53 eV higher (its largest move is O's 1.06 Å and its shortest new contact is O–O at 1.33 Å).", "The remaining notes are on the crystal's structure and ground state.", "The magnetic order is undecided, since most of the net moment is that of Fe spins, alone or in chains or layers, on which the other spins' couplings largely cancel, and no order was obtained that differs only in that these alternate.", "A non-collinear magnetic order, of which none was calculated, is likely to be lower."]}, "run_times": {"this_property": ["The learned potential PET-OMat, relaxations of a supercell with a vacancy (68 atoms, 1 defect position): 1.7 min on 16 vCPUs (AMD EPYC).", "r²SCAN+U relaxation in a fixed cell, 17 runs (2×2×2 k-mesh, spin-polarised): from 84 s (69 atoms, 6 steps) to 7.2 min (68 atoms, 24 steps) on 16 vCPUs, summing to 59 min.", "r²SCAN+U single point, 2 runs (23 atoms, spin-polarised): 43 s (24 k-points) and 4.0 min (81 k-points) on 4 vCPUs (Intel Xeon).", "r²SCAN+U single point, 3 runs (68 atoms, 3×3×3 k-mesh, spin-polarised): 58 s to 2.9 min each on 16 vCPUs, summing to 6.7 min.", "Together these used 18 vCPU-hours.", "Its runs, timed or not, include those on the perfect crystal, but not any shared ones behind its element's energy."]}}